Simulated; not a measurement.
{"formula": "Sr3Sc(BO3)3", "space_group": "R-3", "property": "dielectric response", "method": {"name": "r²SCAN perturbation theory, at 0 K", "program": "dft", "known_error": "In our tests against measurements, in r²SCAN, electronic permittivities under 5, in transition metals' compounds, were typically 10% off (4 crystals), and static ones under 20 were 4% off (85, mostly measured at room temperature)."}, "notes": ["The indices and the reflectance, at normal incidence, hold well below the gap and above the vibrations, and the polarisability is by Clausius and Mossotti's relation. A single permittivity is a mean over directions, and the single index and the reflectance follow from the mean electronic permittivity. The principal indices are listed lowest first, and the birefringence is their spread.", "Tensors have x along a and y in the plane of a and b, and a Born tensor is that of the atom at its site's listed position, with a row for each direction of the field. An element's sites are numbered in the structure's order.", "The listed frequencies are harmonic, at Γ and transverse, with each degenerate set given once. Stability away from Γ wasn't calculated.", "The remaining notes are on the crystal's structure and ground state.", "The gap in r²SCAN is typically 20 to 30% too narrow, by our tests."], "values": {"static_permittivity": 11.1, "electronic_permittivity": 3.15, "ionic_permittivity": 7.98, "refractive_index": 1.77, "principal_refractive_indices": [1.762, 1.762, 1.797], "birefringence": 0.035, "reflectance_below_the_gap": 0.078, "electronic_polarisability_Å3_per_formula_unit": 19.4, "static_permittivity_tensor": [[11.0, 0, 0], [0, 11.0, 0], [0, 0, 11.5]], "electronic_permittivity_tensor": [[3.11, 0, 0], [0, 3.11, 0], [0, 0, 3.23]], "born_charges_e": [{"site": "Sr", "mean": 2.51, "tensor": [[2.62, 0.23, 0.04], [0.2, 2.55, 0.05], [0.08, -0.06, 2.36]]}, {"site": "Sc1", "mean": 3.72, "tensor": [[3.43, -0.28, 0], [0.28, 3.43, 0], [0, 0, 4.3]]}, {"site": "Sc2", "mean": 3.81, "tensor": [[3.7, -0.06, 0], [0.06, 3.7, 0], [0, 0, 4.03]]}, {"site": "B", "mean": 2.12, "tensor": [[2.06, -0.86, -0.06], [-1.04, 1.45, -0.38], [-0.25, -0.27, 2.84]]}, {"site": "O1", "mean": -1.9, "tensor": [[-2.11, 0.43, -0.23], [0.61, -1.88, 0.27], [-0.21, 0.19, -1.7]]}, {"site": "O2", "mean": -1.97, "tensor": [[-2.06, 0.06, -0.46], [-0.03, -1.69, -0.05], [-0.59, -0.01, -2.16]]}, {"site": "O3", "mean": -2.02, "tensor": [[-1.55, 0.18, -0.19], [0.18, -1.78, 0.53], [-0.18, 0.67, -2.72]]}], "infrared_active_frequencies_cm-1": [106, 107, 125, 129, 158, 165, 174, 180, 213, 217, 227, 238, 245, 273, 290, 301, 338, 352, 371, 384, 578, 581, 601, 618, 749, 754, 931, 935, 1196, 1220, 1292, 1307], "permittivity_that_each_adds": [0.47, 0.11, 0.56, 0.93, 0.16, 0.49, 0.03, 1.36, 1.1, 0.08, 0.14, 0.02, 0.11, 0.15, 0.04, 0.61, 0.17, 0.41, 0.0, 0.44, 0.01, 0.0, 0.0, 0.02, 0.11, 0.01, 0.0, 0.01, 0.23, 0.05, 0.15, 0.01], "other_optical_frequencies_cm-1": [99, 106, 115, 133, 140, 156, 162, 192, 197, 207, 235, 246, 271, 285, 305, 324, 356, 435, 576, 587, 610, 613, 764, 769, 936, 946, 1199, 1292, 1298, 1317], "highest_polar_longitudinal_frequency_cm-1": 1350}, "structure": {"cell": {"a": 12.119, "c": 9.193}, "sites": [["Sr", "18f", 0.0404, 0.4709, 0.3088], ["Sc", "3a", 0, 0, 0], ["Sc", "3b", 0, 0, 0.5], ["B", "18f", 0.0569, 0.1931, 0.2333], ["O", "18f", 0.006, 0.2646, 0.1857], ["O", "18f", 0.0338, 0.8788, 0.1394], ["O", "18f", 0.0526, 0.1645, 0.3799]], "relaxed_in": "r²SCAN", "starting_structure": "a measured one from the Crystallography Open Database"}, "ground_state": {"method": "r²SCAN", "program": "dft", "energy_above_hull_meV_per_atom": 0, "magnetic_order": "none"}, "notes_on_the_results": {"notes": ["Of the 7.98 that the ions add to the mean permittivity, 1.36 comes from the vibration at 180 cm⁻¹ (kinetic energy 50% O and 33% Sr), 1.10 from that at 213 cm⁻¹ (69% O, 18% Sr and 11% B) and 0.93 from that at 129 cm⁻¹ (43% Sr and 43% O). The lowest vibration that adds 0.1 or more is at 106 cm⁻¹ (90% Sr), and adds 0.47. The polar vibrations' mean frequency, weighted by what each adds and taken over inverse squares, is 176 cm⁻¹.", "The lowest optical vibration's kinetic energy is 95% Sr, and the highest one's 70% B and 30% O.", "The structure's symmetry forbids piezoelectricity."]}, "run_times": {"this_property": ["r²SCAN DFPT Γ-point phonons, permittivity and Born charges with their ground state (32 atoms, 3×3×3 k-mesh, further k-points of its own for the field's response): 46 s on 16 vCPUs (AMD EPYC)."]}}